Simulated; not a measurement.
{"formula": "BaVMo2O8", "space_group": "P-3m1", "property": "band gap", "method": {"name": "HSE06, without phonons or spin–orbit coupling", "program": "dft", "known_error": "In our tests on seven magnetic oxides of Ti or V, HSE06's gap was 0.9 to 2.2 eV wider than the measured one."}, "notes": ["The least direct gap is taken within one spin.", "The remaining notes are on the crystal's structure and ground state.", "r²SCAN+U can choose the wrong magnetic order, or give one to a crystal that really has none."], "caution": "Some of these results are doubtful; see the notes after them.", "values": {"band_gap_eV": 1.74, "gap_type": "between opposite spins", "valence_top_at": "L", "conduction_bottom_at": "Γ", "least_direct_gap_eV": 1.8, "least_direct_gap_at": "L", "sizes_of_the_largest_moments_within_atomic_spheres_μB": {"V": 2.05}}, "structure": {"cell": {"a": 5.741, "c": 7.104}, "sites": [["Ba", "1a", 0, 0, 0], ["V", "1b", 0, 0, 0.5], ["Mo", "2d", "1/3", "2/3", 0.2471], ["O", "2d", "1/3", "2/3", 0], ["O", "6i", 0.1626, 0.8374, 0.3218]], "relaxed_in": "r²SCAN+U (U = 1 eV on V and 2.7 eV on Mo)", "starting_structure": "a calculated one from the Alexandria database"}, "ground_state": {"method": "r²SCAN+U", "program": "dft", "energy_above_hull_meV_per_atom": 93, "band_gap_eV": 1.12, "magnetic_order": "ferromagnetic", "kind_of_order_is_decided_in_this_method": false}, "notes_on_the_results": {"notes": ["The valence top is in the majority spin, and the conduction bottom in the other.", "HSE06 can hold up moments and open a false gap in a compound of a 4d or 5d metal that is really a metal, as many ruthenates and molybdates are.", "The remaining notes are on the crystal's structure and ground state.", "The magnetic order is undecided, since the lowest states are too close to rank with confidence.", "The gap depends on the order: in r²SCAN+U and on the same k-points, another state, with opposed spins and no net moment, has a gap that is 0.12 eV wider."]}, "run_times": {"this_property": ["HSE06 single point with band energies (12 atoms, 36 k-points, bands at 3 k-points, spin-polarised): 28 s on 16 vCPUs (AMD EPYC)."]}}